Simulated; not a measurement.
{"formula": "Ca8Ir2Pd", "space_group": "Cm", "property": "relaxed structure and formation energy", "method": {"name": "r²SCAN", "program": "our DFT code", "known_error": "On alloys and other crystals with few anions or none in our tests, it missed measured formation enthalpies by 0.05 eV per atom and volumes by 1.5% on average. Its competing phases and elements may have used any of our builds. Put on one zero, their energies agreed within 0.13 meV per atom in nine of ten, but about one magnetic run in fifty ended in another state."}, "notes": ["A learned potential took the relaxation's first steps, and DFT finished it. No distortion of lower symmetry was looked for, except any that an order of spins or orbitals brings, so the crystal may be unstable against one.", "The values with spin–orbit coupling rest on a further run, with no atom moved. All the others leave it out. In our tests on six compounds, our DFT code and VASP differed by 0.01 eV per atom on average in the coupling's effect on the formation energy.", "The hull is built from a list of measured and predicted phases of these elements, in the same method. Most of those were relaxed by a learned potential and then loosely by DFT, which in a few left the potential's cell as it was.", "In our tests the cohesive energies of 22 transition metals missed by 0.4 eV per atom on average, and a compound carries its elements' errors in proportion.", "The states at the Fermi level are averaged over about 0.1 eV.", "A label such as Ca1 counts that element's sites, in the structure's order.", "The formation energy is relative to fcc Ca, fcc Ir and fcc Pd (ferromagnetic in r²SCAN, unlike the real metal; the moments lower that metal by about 10 meV per Pd atom).", "Our list of phases has no other structure of this formula, so none was compared."], "structure": {"cell": {"a": 8.784, "b": 12.81, "c": 5.923, "beta": 106.28}, "sites": [["Ca", "2a", 0, 0, 0], ["Ca", "2a", 0.2621, 0, 0.5939], ["Ca", "4b", 0.1255, 0.2734, 0.7908], ["Ca", "4b", 0.3303, 0.365, 0.3739], ["Ca", "4b", 0.4293, 0.1359, 0.1908], ["Ir", "4b", 0.1336, 0.1848, 0.2972], ["Pd", "2a", 0.6261, 0, 0.9536]], "relaxed_in": "r²SCAN", "before_relaxation": {"source": "a calculated one from the Alexandria database", "space_group": "Cm", "cell": {"a": 8.84, "b": 12.925, "c": 5.886, "beta": 106.42}, "sites": [["Ca", "2a", 0, 0, 0], ["Ca", "2a", 0.2606, 0, 0.5977], ["Ca", "4b", 0.125, 0.2718, 0.7937], ["Ca", "4b", 0.3293, 0.3658, 0.3757], ["Ca", "4b", 0.4288, 0.135, 0.1953], ["Ir", "4b", 0.1324, 0.1848, 0.2994], ["Pd", "2a", 0.6249, 0, 0.949]]}}, "values": {"formation_energy_eV_per_atom": -0.316, "energy_above_hull_meV_per_atom": 70, "cohesive_energy_eV_per_atom": 3.5, "band_gap_eV": 0.0, "states_at_fermi_level_per_eV_per_atom": 0.62, "unenhanced_sommerfeld_coefficient_mJ_per_K2_per_mol_of_atoms": 1.46, "density_g_per_cm3": 4.21, "volume_Å3_per_atom": 29.08, "magnetic_order": "none", "formation_energy_with_spin_orbit_eV_per_atom": -0.297, "band_gap_with_spin_orbit_eV": 0.0, "states_at_fermi_level_with_spin_orbit_per_eV_per_atom": 0.62, "dimensions_of_bonding": 3, "is_polar": true, "nearest_neighbours_Å": {"Ca–Ir": 2.84, "Ca–Pd": 3.06}, "neighbours": {"Ca1": "2 Ir at 2.99 Å, 1 Pd at 3.22 Å and 10 Ca at 3.46 to 4.02 Å", "Ca2": "2 Ir at 2.98 Å (105° apart), 1 Pd at 3.31 Å and 6 Ca at 3.59 to 3.84 Å", "Ca3": "1 Pd at 3.06 Å, 2 Ir at 3.16 and 3.19 Å and 8 Ca at 3.50 to 3.98 Å", "Ca4": "2 Ir at 2.84 and 2.90 Å, 1 Pd at 3.15 Å and 7 Ca at 3.33 to 3.63 Å", "Ca5": "2 Ir at 2.87 and 2.91 Å, 1 Pd at 3.06 Å and 8 Ca at 3.33 to 3.84 Å", "Ir": "8 Ca at 2.84 to 3.19 Å [square antiprism]", "Pd": "8 Ca at 3.06 to 3.31 Å"}, "lowest_mixture_of_other_formulas": [{"formula": "Ca3Ir", "space_group": "Pnma", "share_of_atoms": 0.727, "formation_energy_eV_per_atom": -0.327, "structure_is_from": "Alexandria"}, {"formula": "Ca7Pd3", "space_group": "Pnma", "share_of_atoms": 0.182, "formation_energy_eV_per_atom": -0.503, "structure_is_by_analogy": true}, {"formula": "Ca3Pd2", "space_group": "R-3", "share_of_atoms": 0.091, "formation_energy_eV_per_atom": -0.621, "structure_is_from": "the Materials Project"}], "energy_above_that_mixture_meV_per_atom": 70}, "notes_on_the_results": {"notes": ["No lower state came from starting with parallel or opposed spins."]}, "run_times": {"relaxation_and_ground_state": ["The learned potential PET-MAD, first guess at the structure, which DFT may not use (11 atoms): 9 s on 4 vCPUs (AMD EPYC).", "Our DFT code, r²SCAN single point, 2 runs (11 atoms): 44 s (120 k-points, light settings) and 60 s (30 k-points, spin-polarised) on 4 vCPUs (Intel Xeon).", "Our DFT code, r²SCAN single point, 11 runs (11 atoms): from 24 s to 44 s (both of those: 120 k-points, spin-polarised, light settings) on 16 vCPUs, summing to 6.2 min.", "Our DFT code, r²SCAN relaxation (11 atoms, 135 k-points, 4 steps): 27 s on 16 vCPUs (Intel Xeon).", "Our DFT code, r²SCAN single point with band energies (11 atoms, 150 k-points, bands at 230 k-points): 37 s on 16 vCPUs (Intel Xeon).", "Our DFT code, r²SCAN single point with density of states (11 atoms, 75 k-points, 600-point k-mesh for the density of states): 36 s on 16 vCPUs (Intel Xeon).", "Our DFT code, r²SCAN+SOC single point with density of states (11 atoms, 75 k-points, 600-point k-mesh for the density of states): 2.4 min on 16 vCPUs (Intel Xeon).", "Together these used 2.9 vCPU-hours."]}}